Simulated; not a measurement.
{"formula": "Li6TlIrO6", "space_group": "R-3m", "property": "effective masses", "method": {"name": "r²SCAN without spin–orbit coupling or phonons, as the bare bands' conductivity masses, averaged over each edge's carriers at 300 K", "program": "The DFT code and BoltzTraP2 26.3.1"}, "notes": ["A carrier's mass is the harmonic mean over directions.", "The distance to the next band is the least at one k-point, among the states within 0.1 eV of the edge.", "The masses are averaged over magnetic domains.", "Spin–orbit coupling on its heavy atoms can change the masses markedly.", "The moments are held in their order, which a real crystal may have lost at 300 K. Another order, even of nearly the same energy, can halve or double a heavy mass.", "The remaining notes are on the crystal's structure and ground state.", "The magnetic orders were compared without spin–orbit coupling, which is strong on Ir, and can change which is lowest.", "r²SCAN can choose the wrong magnetic order, or give one to a crystal that really has none."], "caution": "Some of these results are doubtful; see the notes after them.", "structure": {"cell": {"a": 8.204, "c": 7.175}, "sites": [["Li", "18f", 0.3403, 0, 0], ["Tl", "3b", 0, 0, 0.5], ["Ir", "3a", 0, 0, 0], ["O", "18h", 0.1167, 0.8833, 0.1556]], "relaxed_in": "r²SCAN", "starting_structure": "a calculated one, made by putting other elements into a structure from the Materials Project or the Crystallography Open Database and relaxing it with the learned potential PET-OMat"}, "values": {"electron_mass_mₑ": 7.6, "electron_masses_by_direction_mₑ": {"in the ab plane": 7.4, "along c": 7.9}, "electron_density_of_states_mass_mₑ": 8.8, "effective_density_of_conduction_states_at_300_K_per_cm3": 6.6e+20, "distance_to_the_next_conduction_band_of_its_spin_eV": 0.0, "hole_mass_mₑ": 7.9, "hole_masses_by_direction_mₑ": {"in the ab plane": 6.4, "along c": 15}, "hole_density_of_states_mass_mₑ": 9.4, "effective_density_of_valence_states_at_300_K_per_cm3": 7.2e+20, "distance_to_the_next_valence_band_of_its_spin_eV": 0.32}, "ground_state": {"method": "r²SCAN", "program": "dft", "energy_above_hull_meV_per_atom": 32, "magnetic_order": "antiferromagnetic"}, "notes_on_the_results": {"notes": ["The gap of these bands, 0.28 eV, is well under HSE06's, 1.53, but HSE06 can overstate the gaps of such compounds, so either may be the nearer.", "The real crystal may be a metal, without these band edges.", "The magnetic cell is twice as large as the crystal's primitive cell. That folds the bands, so the next band can be the same one, brought from another wavevector.", "The remaining notes are on the crystal's structure and ground state.", "A distortion to a lower symmetry strains the crystal by up to 1.0% and shifts atoms by up to 0.03 Å, which is averaged out in the structure that is given.", "Without a U, the gap in r²SCAN of a compound with moments on an open d shell can be several times too narrow."], "on_the_method": {"known_error": "We have no test on magnets or on bands as narrow as its electrons' and holes', whose masses depend strongly on the functional, and whose real carriers often hop as small polarons."}}, "run_times": {"this_property": ["r²SCAN single point with band energies, 6 runs (28 atoms, 168 k-points, spin-polarised): from 22 s (bands at 54 k-points) to 80 s (bands at 320 k-points) on 16 vCPUs, summing to 4.7 min.", "BoltzTraP2, band interpolation and Boltzmann transport (28 atoms, 8 bands, 437 irreducible k-points): 12 s on 4 vCPUs (AMD EPYC).", "Together these used 76 vCPU-minutes."]}}